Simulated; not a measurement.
{"formula": "SrAu2Bi", "space_group": "Fm-3m", "property": "plasma frequency and Fermi velocity", "method": {"name": "r²SCAN+rVV10", "program": "The DFT code and BoltzTraP2 26.3.1", "known_error": "In our tests on 28 metals, its plasma frequencies missed the measured ones by 13% in the median and were mostly too high, most of all in the magnets Fe and FeSn, at 1.7 and 2.6 times the measured."}, "notes": ["BoltzTraP2 interpolated the bands from 84 irreducible k-points. The sums over the Fermi surface are at 300 K, without spin–orbit coupling. The plasma frequency is Drude's, unscreened. All electrons are taken to have one mean free path λ, which isn't calculated. Correlations that make electrons heavier are left out."], "values": {"plasma_frequency_eV": 6.2, "rms_fermi_velocity_1e5_m_per_s": 8.49, "resistivity_times_mean_free_path_1e-16_ohm_m2": 11.8}, "structure": {"cell": {"a": 7.306}, "sites": [["Sr", "4a", 0, 0, 0], ["Au", "8c", 0.25, 0.25, 0.25], ["Bi", "4b", 0.5, 0.5, 0.5]], "relaxed_in": "r²SCAN+rVV10", "starting_structure": "a calculated one from the Alexandria database"}, "ground_state": {"method": "r²SCAN+rVV10", "program": "dft", "energy_above_hull_meV_per_atom": 133, "magnetic_order": "none"}, "notes_on_the_results": {"notes": ["On their own k-mesh, these sums have 0.50 states per eV and atom at the Fermi level."]}, "run_times": {"this_property": ["r²SCAN+rVV10 single point with band energies, 3 runs (4 atoms, 8×8×8 k-mesh): from 7 s (bands at 35 k-points) to 16 s (bands at 320 k-points) on 4 vCPUs (AMD EPYC), summing to 32 s.", "BoltzTraP2, band interpolation and Boltzmann transport, 2 runs (4 atoms, 3 bands): 7 s (35 irreducible k-points) and 7 s (84 irreducible k-points) on 4 vCPUs (AMD EPYC).", "Together these used 3.1 vCPU-minutes."]}}